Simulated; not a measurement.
{"formula": "KIrP", "space_group": "P4/nmm", "property": "relaxed structure and formation energy", "method": {"name": "r²SCAN+rVV10", "program": "our DFT code", "known_error": "On layered crystals in our tests, it missed measured formation enthalpies by 0.08 eV per atom and volumes by 1.9% on average. Its competing phases and elements may have used any of our builds. Put on one zero, their energies agreed within 0.13 meV per atom in nine of ten, but about one magnetic run in fifty ended in another state."}, "notes": ["A learned potential took the relaxation's first steps, and DFT finished it. No distortion of lower symmetry was looked for, except any that an order of spins or orbitals brings, so the crystal may be unstable against one.", "The values with spin–orbit coupling rest on a further run, with no atom moved. All the others leave it out. In our tests on six compounds, our DFT code and VASP differed by 0.01 eV per atom on average in the coupling's effect on the formation energy.", "The hull is built from a list of measured and predicted phases of these elements, in the same method. Most of those were relaxed by a learned potential and then loosely by DFT, which in a few left the potential's cell as it was.", "In our tests the cohesive energies of 22 transition metals missed by 0.4 eV per atom on average, and a compound carries its elements' errors in proportion.", "The states at the Fermi level are averaged over about 0.1 eV.", "The formation energy is relative to bcc K, fcc Ir and black P (measured enthalpies usually start from red P or else from white P, which lies higher)."], "structure": {"origin_choice": 2, "cell": {"a": 3.933, "c": 10.355}, "sites": [["K", "2c", 0.25, 0.25, 0.2948], ["Ir", "2a", 0.75, 0.25, 0], ["P", "2c", 0.25, 0.25, 0.876]], "relaxed_in": "r²SCAN+rVV10", "before_relaxation": {"source": "a calculated one from the Alexandria database", "space_group": "P4/nmm", "origin_choice": 2, "cell": {"a": 3.977, "c": 10.354}, "sites": [["K", "2c", 0.25, 0.25, 0.2985], ["Ir", "2a", 0.75, 0.25, 0], ["P", "2c", 0.25, 0.25, 0.8751]]}}, "values": {"formation_energy_eV_per_atom": -0.6, "energy_above_hull_meV_per_atom": 6, "cohesive_energy_eV_per_atom": 4.62, "band_gap_eV": 0.0, "states_at_fermi_level_per_eV_per_atom": 0.47, "unenhanced_sommerfeld_coefficient_mJ_per_K2_per_mol_of_atoms": 1.1, "density_g_per_cm3": 5.44, "volume_Å3_per_atom": 26.7, "magnetic_order": "none", "formation_energy_with_spin_orbit_eV_per_atom": -0.58, "band_gap_with_spin_orbit_eV": 0.0, "states_at_fermi_level_with_spin_orbit_per_eV_per_atom": 0.46, "dimensions_of_bonding": 2, "is_polar": false, "nearest_neighbours_Å": {"Ir–P": 2.35, "K–P": 3.3}, "neighbours": {"K": "4 P at 3.30 Å [KP₄, all to one side, with angles of 73 and 115°]", "Ir": "4 P at 2.35 Å and 4 Ir at 2.78 Å [IrP₄ tetrahedron, angles 107 to 114°]", "P": "4 Ir at 2.35 Å and 4 K at 3.30 Å [PIr₄K₄ square antiprism]"}, "shortest_distances_of_other_pairs_Å": {"K–Ir": 3.63, "K–K": 3.93}, "lowest_mixture_of_other_formulas": [{"formula": "KIr2P2", "space_group": "I4/mmm", "share_of_atoms": 0.833, "formation_energy_eV_per_atom": -0.707, "structure_is_from": "the Materials Project"}, {"formula": "K", "share_of_atoms": 0.167}], "energy_above_that_mixture_meV_per_atom": -11}, "notes_on_the_results": {"notes": ["Through its 4 P, Ir shares edges with 4 Ir, and corners with 4 Ir (Ir–P–Ir 114°). That count leaves out K.", "The strongest bonds, judged by their lengths, form layers, and the shortest contact between those is K–K at 5.08 Å.", "The crystal lies 6 meV per atom above another structure of this formula, one from OQMD in space group Cmce. That structure has a formation energy of −0.606 eV per atom and 24.7 Å³ per atom, and is listed with 12 atoms in its primitive cell. On its own mesh of k-points, that structure's gap is zero in r²SCAN+rVV10.", "No lower state came from starting with parallel or opposed spins."]}, "run_times": {"relaxation_and_ground_state": ["The learned potential PET-MAD, first guess at the structure, which DFT may not use (6 atoms): 7 s on 4 vCPUs (AMD EPYC).", "Our DFT code, r²SCAN+rVV10 single point, 9 runs: from 3 s (6 atoms, 196 k-points, light settings) to 9 s (6 atoms, 196 k-points, spin-polarised, light settings) on 4 vCPUs (AMD EPYC), summing to 53 s.", "Our DFT code, r²SCAN+rVV10 single point, 2 runs (12 atoms, spin-polarised, light settings): 6 s (100 k-points) and 15 s (128 k-points) on 16 vCPUs (Intel Xeon).", "Our DFT code, r²SCAN+rVV10 relaxation (6 atoms, 256 k-points, 6 steps): 10 s on 4 vCPUs (AMD EPYC).", "Our DFT code, r²SCAN+rVV10 relaxation (6 atoms, 588 k-points, 6 steps): 9 s on 16 vCPUs (AMD EPYC).", "Our DFT code, r²SCAN+rVV10 single point with band energies (6 atoms, 294 k-points, bands at 149 k-points): 16 s on 16 vCPUs (AMD EPYC).", "Our DFT code, r²SCAN+rVV10 single point with density of states (6 atoms, 128 k-points, 1,024-point k-mesh for the density of states): 23 s on 4 vCPUs (Intel Xeon).", "Our DFT code, r²SCAN+rVV10+SOC single point with density of states (6 atoms, 128 k-points, 1,024-point k-mesh for the density of states): 10 s on 16 vCPUs (Intel Xeon).", "Together these used 21 vCPU-minutes."]}}